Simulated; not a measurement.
{"formula": "NiTiO3", "space_group": "R-3", "property": "the optical frequencies, with the atoms that move in each", "method": {"name": "lattice dynamics at Γ, starting from the crystal as relaxed in revPBE", "program": "our DFT code", "run_in": "revPBE", "as_run": ["Our DFT code calculated the vibrations at Γ by perturbation theory in revPBE, for the relaxed crystal, in its magnetic order."], "in_general": "The harmonic frequencies at the zone centre of the primitive cell are calculated in the ground state's own method and magnetic order, for a metal or an insulator. They leave out the longitudinal shift, anharmonicity and the rest of the zone, so they can't show that a crystal is stable. Against 15 or more crystals' measurements, r²SCAN's and HSE06's highest frequency was typically 2 or 3% off, more if soft. Our DFT code gives the force constants, or VASP the forces on displaced atoms, from which our own scripts take them. The scripts impose the crystal's symmetry and the acoustic sum rule, and find the modes."}, "notes": ["Our DFT code calculated the vibrations at Γ by perturbation theory in revPBE, for the relaxed crystal, in its magnetic order."], "values": {"lowest_optical_vibration_at_Γ_in_cm⁻¹": 174, "highest_vibration_at_Γ_without_the_longitudinal_shift_in_cm⁻¹": 641}, "structure": {"cell": {"a": 5.09, "c": 13.977}, "sites": [["Ni", "6c", 0, 0, 0.1519], ["Ti", "6c", 0, 0, 0.3579], ["O", "18f", 0.0141, 0.6986, 0.253]], "relaxed_in": "revPBE", "starting_structure": "a measured one from the Crystallography Open Database"}, "notes_on_the_results": {"notes": ["Optical vibrations at Γ in cm⁻¹, each with the element that has the largest share of its kinetic energy: 174 (83% Ni), 203 (×2, 90% Ni), 211 (×2, 46% Ti), 220 (82% Ti), 262 (56% Ni), 268 (×2, 92% O), 273 (×2, 78% O), 299 (×2, 51% O), 335 (60% O), 367 (99% O), 391 (×2, 94% O), 421 (×2, 70% O), 424 (99% O), 435 (74% O), 501 (×2, 85% O), 557 (×2, 85% O), 627 (95% O), 641 (98% O). In a polar crystal these are the transverse frequencies.", "Each element's frequency in cm⁻¹, if one of its atoms moved in every primitive cell, all in step, with the other atoms held, as a root mean square over sites and directions: Ni 203, Ti 311 and O 420. The root mean square of all the frequencies at Γ, with the three acoustic ones as zero, is 365 cm⁻¹."]}, "run_times": {"this_calculation": ["Our DFT code, revPBE DFPT Γ-point phonons with their ground state (10 atoms, 6×6×6 k-mesh, spin-polarised): 3.1 min on 16 vCPUs (Intel Xeon)."]}}